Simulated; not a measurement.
{"formula": "NaSi3BO8", "space_group": "P-1", "property": "Bader charges", "method": {"name": "r²SCAN, with Bader's analysis of the density", "program": "our DFT code", "known_error": "In our tests on over 100 crystals, our DFT code's and VASP's mean charges of an element differed by 0.01 e in the median, and by about 0.3 e at most, in perchlorates, where our DFT code's match a calculation with all the electrons."}, "notes": ["A Bader charge is not an oxidation state: in a salt it's usually smaller, and in an alloy it also counts how the atoms share the space.", "Our own script averages the atoms' charges, and gives any maximum of the density on a bond between two like atoms of a non-metal or metalloid to those atoms.", "The remaining notes are on the crystal's structure and ground state.", "The gap in r²SCAN is typically 20 to 30% too narrow, by our tests."], "values": {"mean_charges_e": {"Na": 0.91, "Si": 3.35, "B": 2.46, "O": -1.68}, "mean_basin_volumes_Å3": {"Na": 8.8, "Si": 2.7, "B": 1.1, "O": 16.1}}, "structure": {"cell": {"a": 6.818, "b": 7.194, "c": 7.441, "alpha": 115.37, "beta": 100.68, "gamma": 107.03}, "sites": [["Na", "2i", 0.1322, 0.2629, 0.2483], ["Si", "2i", 0.2096, 0.8161, 0.1964], ["Si", "2i", 0.3192, 0.8028, 0.6009], ["Si", "2i", 0.3541, 0.5471, 0.8192], ["B", "2i", 0.2216, 0.173, 0.8523], ["O", "2i", 0.0035, 0.143, 0.8722], ["O", "2i", 0.2035, 0.7085, 0.3491], ["O", "2i", 0.2119, 0.9427, 0.7492], ["O", "2i", 0.2349, 0.6506, 0.982], ["O", "2i", 0.2721, 0.2801, 0.7303], ["O", "2i", 0.2748, 0.571, 0.6101], ["O", "2i", 0.3827, 0.3103, 0.0735], ["O", "2i", 0.4181, 0.0619, 0.3256]], "relaxed_in": "r²SCAN", "starting_structure": "a measured one from the Crystallography Open Database"}, "ground_state": {"method": "r²SCAN", "program": "our DFT code", "energy_above_hull_meV_per_atom": 0, "magnetic_order": "none"}, "run_times": {"this_property": ["Our DFT code, r²SCAN single point with Bader charges (26 atoms, 150 k-points): 24 s on 16 vCPUs (AMD EPYC)."]}}